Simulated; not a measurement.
{"material": "HfRh on diamond(110)", "family": "contacts to diamond", "design": {"semiconductor": "diamond", "face": "(110)", "contact": "HfRh", "termination": null}, "name": "HfRh on diamond(110)", "semiconductor": "diamond", "semiconductor_face": "(110)", "contact": "HfRh", "contact_structure": "relaxed from COD 1522742", "contact_space_group": "Pm-3m", "spin": "none, so any magnetic order is left out", "terminating_element": null, "segregated_element": null, "method": "Periodic cells of alternating semiconductor and contact, each with two interfaces and its own orientation of the contact, which takes the strain. The learned potential PET-MAD chose each cell's endings and arrangement. Our DFT code then relaxed all but the semiconductor's middle in r²SCAN (PAW, 480 eV). A barrier joins r²SCAN's Fermi level to the bulk's HSE06 band edges through the electrostatic potential in that middle, with spin–orbit coupling in the valence edge. It and the interface energy are means of the cell's two interfaces. The interface energy is against the bulk semiconductor and the strained contact, whose strain energy is the learned potential's, at the chemical potentials given, which are in the middle of any range that is left free, and against the pure element for any added atoms. That with no reservoir has each cell at the potentials that favour it least, of those that the two crystals allow. A relaxation has settled once its forces are under 0.12 eV/Å and the next step promises under 0.03 eV, or once they are under 0.35 eV/Å and two steps have gained under 0.03 eV.", "check_against_measurements": {"summary": "This method failed its comparison with measurements on such contacts. Against published hole barriers of 38 contacts on bare or terminated diamond, it was 0.62 eV off (root mean square), and 0.31 eV too high on average. The difference between two contacts or terminations was 0.66 eV off, which ties with the 0.67 eV of predicting none. Compounds and interface energies are unchecked. That comparison came before terminated faces were made to keep their order, and a rerun of most of those cases was no better. The calculated gap is 5.30 eV, against a measured 5.47 (as quoted by Baumann and Nemanich, Journal of Applied Physics 83, 2072, 1998). So these values are this method's, and aren't known to be a real contact's.", "properties": {}}, "notes": ["with one cell, the barrier is that of the arrangement found, and another search could give a different one", "every interface is clean and at 0 K; the search lets the outer 3 to 4 Å of each crystal mix, which for a reactive metal can take up most or all of the contact, as that may be only 11 Å thick", "the search is short and can miss the lowest arrangement, and the barriers have no image lowering or band bending", "the k-mesh is shifted to leave out the zone's centre, so states at a band's very edge aren't sampled; a negative barrier means that the Fermi level lies in the band, and its size is rough", "VASP supplied the band edges' small steps from the k-mesh to the true extrema, and the spin–orbit shift"], "electron_barrier_eV": 4.35, "hole_barrier_eV": 0.95, "hse06_band_gap_eV": 5.3, "interface_energy_J_per_m2": 2.94, "interface_energy_with_no_reservoir_J_per_m2": 3.59, "values_are": "means over the cells", "cells_without_a_result": 0, "barrier_standard_error_eV": 0.14, "barrier_standard_error_is": "from the 0.14 eV by which such a contact's cells usually scatter", "chemical_potentials_against_the_elements_eV": {"C": 0.0, "Hf": -0.87, "Rh": -0.87}, "cells": [{"contact_face": "(100)", "contact_strains_percent": [3.8, -2.1], "area_angstrom2": 53.8, "formula": "C183Hf25Rh20", "electron_barrier_eV": 4.35, "hole_barrier_eV": 0.95, "interface_energy_J_per_m2": 2.94, "k_mesh": [4, 4, 1], "largest_force_eV_per_angstrom": 0.251, "relaxation_settled": true, "thickest_mixed_layer_angstrom": 0.0, "contact_atoms": 45, "contact_atoms_over_3.6_angstrom_from_the_semiconductors": 32, "structure_from_the_learned_potential": {"lattice_angstrom": [[0.0, 7.121, 0.0], [-7.553, 0.0, 0.0], [-0.718, 0.803, 34.337]], "species": ["Hf", "Hf", "Hf", "Hf", "Hf", "Rh", "Rh", "Rh", "Rh", "Rh", "Hf", "Hf", "Hf", "Hf", "Hf", "C", "C", "C", "C", "C", "C", "C", "C", "C", "C", "C", "C", "C", "C", "C", "C", "C", "C", "C", "C", "C", "C", "C", "C", "C", "C", "C", "C", "C", "C", "C", "C", "C", "C", "C", "C", "C", "C", "C", "C", "C", "C", "C", "C", "C", "C", "C", "C", "C", "C", "C", "C", "C", "C", "C", "C", "C", "C", "C", "C", "C", "C", "C", "C", "C", "C", "C", "C", "C", "C", "C", "C", "C", "C", "C", "C", "C", "C", "C", "C", "C", "C", "C", "C", "C", "C", "C", "C", "C", "C", "C", "C", "C", "C", "C", "C", "C", "C", "C", "C", "C", "C", "C", "C", "C", "C", "C", "C", "C", "C", "C", "C", "C", "C", "C", "C", "C", "C", "C", "C", "C", "C", "C", "C", "C", "C", "C", "C", "C", "C", "C", "C", "C", "C", "C", "C", "C", "C", "C", "C", "C", "C", "C", "C", "C", "C", "C", "C", "C", "C", "C", "C", "C", "C", "C", "C", "C", "C", "C", "C", "C", "C", "C", "C", "C", "C", "C", "C", "C", "C", "C", "C", "C", "C", "C", "C", "C", "C", "C", "C", "C", "C", "C", "Hf", "Hf", "Hf", "Hf", "Hf", "Rh", "Rh", "Rh", "Rh", "Rh", "Hf", "Hf", "Hf", "Hf", "Hf", "Rh", "Rh", "Rh", "Rh", "Rh", "Hf", "Hf", "Hf", "Hf", "Hf", "Rh", "Rh", "Rh", "Rh", "Rh"], "cartesian_positions_angstrom": [[-5.993, 5.734, -13.317], [-7.452, 1.469, -13.329], [-1.439, 4.309, -13.285], [-4.44, 2.818, -13.281], [-2.947, 7.116, -13.238], [-3.928, 4.94, -11.878], [-2.012, 2.118, -11.828], [-6.681, 3.606, -11.797], [-0.584, 6.468, -11.764], [-5.306, 0.785, -11.746], [-1.433, 4.292, -10.125], [-2.925, 7.115, -10.07], [-4.184, 2.775, -9.963], [-7.498, 1.574, -9.942], [-5.92, 5.91, -9.892], [-3.666, 5.075, -9.7], [-3.791, 4.414, -8.236], [-0.04, 3.571, -8.222], [-1.244, 0.831, -8.197], [-6.323, 4.419, -8.188], [-3.769, 0.909, -8.179], [-5.012, 0.048, -8.188], [-2.534, 3.568, -8.167], [-6.281, 0.861, -8.167], [-7.522, 0.01, -8.166], [-5.074, 3.569, -8.148], [-1.28, 4.418, -8.069], [-2.495, 0.034, -8.055], [-3.784, 5.355, -6.95], [-2.517, 2.654, -6.944], [-7.558, 2.658, -6.951], [-1.253, 1.789, -6.946], [-5.035, 6.227, -6.94], [-7.552, 6.209, -6.94], [-3.776, 1.799, -6.925], [-6.304, 5.339, -6.931], [-6.29, 1.802, -6.923], [-5.037, 2.675, -6.913], [-1.265, 5.351, -6.905], [-2.521, 6.217, -6.911], [-3.766, 4.447, -5.683], [-1.263, 0.884, -5.673], [-2.509, 3.557, -5.664], [-7.555, -0.002, -5.676], [-3.778, 0.884, -5.665], [-7.559, 3.553, -5.667], [-6.299, 0.888, -5.673], [-5.038, 7.122, -5.664], [-5.028, 3.569, -5.659], [-6.298, 4.446, -5.668], [-1.256, 4.458, -5.655], [-2.525, -0.012, -5.652], [0.0, 6.235, -4.406], [-2.525, 2.667, -4.4], [-3.779, 5.34, -4.406], [-1.263, 1.781, -4.407], [0.003, 2.662, -4.402], [-5.036, 6.232, -4.404], [-5.036, 2.671, -4.404], [-3.78, 1.778, -4.406], [-6.29, 1.772, -4.405], [-6.296, 5.337, -4.405], [-2.518, 6.23, -4.394], [-1.255, 5.34, -4.395], [0.0, 0.0, -3.147], [-1.259, 4.451, -3.147], [0.0, 3.561, -3.147], [-1.259, 0.89, -3.147], [-5.036, 0.0, -3.147], [-6.294, 4.451, -3.147], [-5.036, 3.561, -3.147], [-6.294, 0.89, -3.147], [-2.518, 0.0, -3.147], [-3.777, 4.451, -3.147], [-2.518, 3.561, -3.147], [-3.777, 0.89, -3.147], [-6.294, 1.78, -1.888], [0.0, 6.231, -1.888], [-6.294, 5.341, -1.888], [0.0, 2.67, -1.888], [-3.777, 1.78, -1.888], [-5.036, 6.231, -1.888], [-3.777, 5.341, -1.888], [-5.036, 2.67, -1.888], [-1.259, 1.78, -1.888], [-2.518, 6.231, -1.888], [-1.259, 5.341, -1.888], [-2.518, 2.67, -1.888], [-5.036, 3.561, -0.629], [-6.294, 0.89, -0.629], [-5.036, 0.0, -0.629], [-6.294, 4.451, -0.629], [-2.518, 3.561, -0.629], [-3.777, 0.89, -0.629], [-2.518, 0.0, -0.629], [-3.777, 4.451, -0.629], [0.0, 3.561, -0.629], [-1.259, 0.89, -0.629], [0.0, 0.0, -0.629], [-1.259, 4.451, -0.629], [-3.777, 5.341, 0.629], [-5.036, 2.67, 0.629], [-3.777, 1.78, 0.629], [-5.036, 6.231, 0.629], [-1.259, 5.341, 0.629], [-2.518, 2.67, 0.629], [-1.259, 1.78, 0.629], [-2.518, 6.231, 0.629], [-6.294, 5.341, 0.629], [-7.553, 2.67, 0.629], [-6.294, 1.78, 0.629], [-7.553, 6.231, 0.629], [-2.518, 0.0, 1.888], [-3.777, 4.451, 1.888], [-2.518, 3.561, 1.888], [-3.777, 0.89, 1.888], [0.0, 0.0, 1.888], [-1.259, 4.451, 1.888], [0.0, 3.561, 1.888], [-1.259, 0.89, 1.888], [-5.036, 0.0, 1.888], [-6.294, 4.451, 1.888], [-5.036, 3.561, 1.888], [-6.294, 0.89, 1.888], [-1.259, 1.78, 3.147], [-2.518, 6.231, 3.147], [-1.259, 5.341, 3.147], [-2.518, 2.67, 3.147], [-6.294, 1.78, 3.147], [-7.553, 6.231, 3.147], [-6.294, 5.341, 3.147], [-7.553, 2.67, 3.147], [-3.777, 1.78, 3.147], [-5.036, 6.231, 3.147], [-3.777, 5.341, 3.147], [-5.036, 2.67, 3.147], [-3.771, 0.893, 4.396], [-5.041, 3.564, 4.393], [-1.257, 4.451, 4.406], [-3.778, 4.448, 4.4], [-6.299, 4.453, 4.4], [-5.031, 0.003, 4.401], [0.0, 3.561, 4.4], [-1.264, 0.887, 4.395], [-7.558, 0.002, 4.403], [-2.518, 3.564, 4.404], [-2.518, -0.003, 4.396], [-6.295, 0.886, 4.406], [-3.773, 1.778, 5.652], [-5.035, 2.67, 5.646], [-5.038, 6.225, 5.656], [-0.002, 2.666, 5.66], [-1.258, 5.342, 5.665], [-6.301, 5.34, 5.665], [-2.511, 2.664, 5.665], [-3.772, 5.344, 5.655], [-2.514, 6.226, 5.653], [-1.255, 1.77, 5.661], [-6.296, 1.779, 5.667], [-7.554, 6.232, 5.661], [-5.036, 3.562, 6.892], [-3.778, 0.89, 6.897], [-7.557, 3.553, 6.925], [-2.52, 7.121, 6.916], [-6.3, 4.444, 6.926], [-1.257, 4.45, 6.934], [-3.77, 4.452, 6.92], [-5.039, 7.117, 6.918], [-1.263, 0.884, 6.927], [-0.002, -0.002, 6.926], [-6.296, 0.885, 6.941], [-2.512, 3.554, 6.943], [-3.786, 1.794, 8.145], [-5.04, 2.673, 8.147], [-3.766, 5.362, 8.187], [-1.263, 5.345, 8.196], [-5.04, 6.211, 8.188], [-2.514, 6.226, 8.189], [0.0, 6.234, 8.196], [-6.301, 5.357, 8.184], [-7.551, 2.672, 8.203], [-1.259, 1.786, 8.191], [-2.519, 2.65, 8.212], [-6.294, 1.803, 8.206], [-3.783, 0.838, 9.284], [-5.03, 3.627, 9.285], [-5.015, 7.117, 9.417], [-3.797, 4.466, 9.419], [-1.251, 4.436, 9.449], [-0.01, 0.031, 9.445], [-1.266, 0.868, 9.452], [-7.551, 3.598, 9.455], [-2.527, 7.13, 9.468], [-6.288, 4.457, 9.465], [-2.559, 3.579, 9.503], [-6.253, 0.883, 9.498], [-2.848, 2.885, 10.959], [-5.972, 1.575, 10.957], [-2.304, 5.249, 11.205], [-0.626, 2.231, 11.21], [-6.513, 6.339, 11.207], [-3.712, 0.874, 11.331], [-5.104, 3.586, 11.33], [-1.32, 0.068, 13.047], [-7.475, 4.378, 13.059], [-4.421, 5.797, 13.131], [-2.7, 3.087, 13.145], [-6.107, 1.373, 13.146], [-3.65, 0.852, 14.506], [-5.155, 3.612, 14.51], [-2.131, 5.154, 14.59], [-6.68, 6.428, 14.598], [-0.628, 2.225, 14.596], [-5.855, 1.495, 16.165], [-4.401, 5.796, 16.236], [-2.936, 2.976, 16.174], [-1.446, 0.149, 16.267], [-7.393, 4.305, 16.26], [-6.692, 6.527, 17.806], [-5.156, 3.67, 17.784], [-3.659, 0.809, 17.791], [-2.133, 5.068, 17.82], [-0.624, 2.226, 17.821], [-5.826, 1.507, 19.347], [-4.418, 5.788, 19.429], [-2.922, 2.945, 19.37], [-1.521, 0.108, 19.396], [-7.378, 4.403, 19.363]]}, "structure_relaxed_in_r2scan": {"lattice_angstrom": [[0.0, 7.121, 0.0], [-7.553, 0.0, 0.0], [-0.827, 0.761, 34.291]], "species": ["Hf", "Hf", "Hf", "Hf", "Hf", "Rh", "Rh", "Rh", "Rh", "Rh", "Hf", "Hf", "Hf", "Hf", "Hf", "C", "C", "C", "C", "C", "C", "C", "C", "C", "C", "C", "C", "C", "C", "C", "C", "C", "C", "C", "C", "C", "C", "C", "C", "C", "C", "C", "C", "C", "C", "C", "C", "C", "C", "C", "C", "C", "C", "C", "C", "C", "C", "C", "C", "C", "C", "C", "C", "C", "C", "C", "C", "C", "C", "C", "C", "C", "C", "C", "C", "C", "C", "C", "C", "C", "C", "C", "C", "C", "C", "C", "C", "C", "C", "C", "C", "C", "C", "C", "C", "C", "C", "C", "C", "C", "C", "C", "C", "C", "C", "C", "C", "C", "C", "C", "C", "C", "C", "C", "C", "C", "C", "C", "C", "C", "C", "C", "C", "C", "C", "C", "C", "C", "C", "C", "C", "C", "C", "C", "C", "C", "C", "C", "C", "C", "C", "C", "C", "C", "C", "C", "C", "C", "C", "C", "C", "C", "C", "C", "C", "C", "C", "C", "C", "C", "C", "C", "C", "C", "C", "C", "C", "C", "C", "C", "C", "C", "C", "C", "C", "C", "C", "C", "C", "C", "C", "C", "C", "C", "C", "C", "C", "C", "C", "C", "C", "C", "C", "C", "C", "C", "C", "C", "Hf", "Hf", "Hf", "Hf", "Hf", "Rh", "Rh", "Rh", "Rh", "Rh", "Hf", "Hf", "Hf", "Hf", "Hf", "Rh", "Rh", "Rh", "Rh", "Rh", "Hf", "Hf", "Hf", "Hf", "Hf", "Rh", "Rh", "Rh", "Rh", "Rh"], "cartesian_positions_angstrom": [[-5.839, 5.755, -13.241], [-7.356, 1.508, -13.286], [-1.314, 4.36, -13.258], [-4.342, 2.85, -13.298], [-2.831, 7.14, -13.219], [-3.719, 4.87, -11.853], [-1.982, 2.184, -11.906], [-6.585, 3.621, -11.84], [-0.458, 6.525, -11.78], [-5.166, 0.813, -11.819], [-1.294, 4.41, -10.14], [-2.723, 7.121, -10.111], [-4.019, 2.753, -9.893], [-7.424, 1.731, -9.892], [-5.774, 5.972, -9.883], [-3.591, 5.153, -9.668], [-3.763, 4.436, -8.245], [-0.023, 3.587, -8.211], [-1.221, 0.841, -8.176], [-6.32, 4.453, -8.2], [-3.75, 0.906, -8.176], [-4.999, 0.042, -8.134], [-2.514, 3.576, -8.169], [-6.27, 0.818, -8.166], [-7.519, 0.032, -8.091], [-5.082, 3.588, -8.167], [-1.268, 4.43, -8.07], [-2.488, 0.045, -8.052], [-3.775, 5.351, -6.935], [-2.512, 2.666, -6.946], [-7.552, 2.669, -6.949], [-1.246, 1.799, -6.942], [-5.021, 6.223, -6.933], [-7.541, 6.192, -6.926], [-3.77, 1.809, -6.931], [-6.289, 5.335, -6.924], [-6.288, 1.81, -6.929], [-5.038, 2.684, -6.937], [-1.258, 5.349, -6.904], [-2.516, 6.222, -6.91], [-3.769, 4.442, -5.682], [-1.257, 0.889, -5.675], [-2.509, 3.555, -5.666], [-7.55, 0.005, -5.668], [-3.775, 0.893, -5.672], [-7.554, 3.561, -5.665], [-6.29, 0.89, -5.677], [-5.03, 7.124, -5.661], [-5.033, 3.565, -5.661], [-6.292, 4.443, -5.667], [-1.258, 4.451, -5.652], [-2.518, 0.0, -5.65], [0.004, 6.23, -4.407], [-2.52, 2.666, -4.407], [-3.774, 5.342, -4.411], [-1.256, 1.781, -4.409], [0.005, 2.665, -4.408], [-5.036, 6.229, -4.407], [-5.032, 2.674, -4.408], [-3.779, 1.778, -4.408], [-6.286, 1.782, -4.406], [-6.294, 5.338, -4.407], [-2.514, 6.231, -4.401], [-1.254, 5.34, -4.4], [0.0, 0.0, -3.147], [-1.259, 4.451, -3.147], [0.0, 3.561, -3.147], [-1.259, 0.89, -3.147], [-5.036, 0.0, -3.147], [-6.294, 4.451, -3.147], [-5.036, 3.561, -3.147], [-6.294, 0.89, -3.147], [-2.518, 0.0, -3.147], [-3.777, 4.451, -3.147], [-2.518, 3.561, -3.147], [-3.777, 0.89, -3.147], [-6.294, 1.78, -1.888], [0.0, 6.231, -1.888], [-6.294, 5.341, -1.888], [0.0, 2.67, -1.888], [-3.777, 1.78, -1.888], [-5.036, 6.231, -1.888], [-3.777, 5.341, -1.888], [-5.036, 2.67, -1.888], [-1.259, 1.78, -1.888], [-2.518, 6.231, -1.888], [-1.259, 5.341, -1.888], [-2.518, 2.67, -1.888], [-5.036, 3.561, -0.629], [-6.294, 0.89, -0.629], [-5.036, 0.0, -0.629], [-6.294, 4.451, -0.629], [-2.518, 3.561, -0.629], [-3.777, 0.89, -0.629], [-2.518, 0.0, -0.629], [-3.777, 4.451, -0.629], [0.0, 3.561, -0.629], [-1.259, 0.89, -0.629], [0.0, 0.0, -0.629], [-1.259, 4.451, -0.629], [-3.777, 5.341, 0.629], [-5.036, 2.67, 0.629], [-3.777, 1.78, 0.629], [-5.036, 6.231, 0.629], [-1.259, 5.341, 0.629], [-2.518, 2.67, 0.629], [-1.259, 1.78, 0.629], [-2.518, 6.231, 0.629], [-6.294, 5.341, 0.629], [-7.553, 2.67, 0.629], [-6.294, 1.78, 0.629], [-7.553, 6.231, 0.629], [-2.518, 0.0, 1.888], [-3.777, 4.451, 1.888], [-2.518, 3.561, 1.888], [-3.777, 0.89, 1.888], [0.0, 0.0, 1.888], [-1.259, 4.451, 1.888], [0.0, 3.561, 1.888], [-1.259, 0.89, 1.888], [-5.036, 0.0, 1.888], [-6.294, 4.451, 1.888], [-5.036, 3.561, 1.888], [-6.294, 0.89, 1.888], [-1.259, 1.78, 3.147], [-2.518, 6.231, 3.147], [-1.259, 5.341, 3.147], [-2.518, 2.67, 3.147], [-6.294, 1.78, 3.147], [-7.553, 6.231, 3.147], [-6.294, 5.341, 3.147], [-7.553, 2.67, 3.147], [-3.777, 1.78, 3.147], [-5.036, 6.231, 3.147], [-3.777, 5.341, 3.147], [-5.036, 2.67, 3.147], [-3.775, 0.895, 4.406], [-5.038, 3.563, 4.4], [-1.257, 4.455, 4.41], [-3.777, 4.451, 4.406], [-6.295, 4.456, 4.41], [-5.032, 0.003, 4.402], [0.001, 3.564, 4.405], [-1.26, 0.891, 4.408], [-7.553, 0.004, 4.403], [-2.515, 3.566, 4.407], [-2.519, 0.003, 4.404], [-6.293, 0.89, 4.41], [-3.777, 1.784, 5.661], [-5.038, 2.674, 5.657], [-5.036, 6.234, 5.661], [0.001, 2.674, 5.669], [-1.259, 5.345, 5.668], [-6.298, 5.349, 5.668], [-2.516, 2.67, 5.666], [-3.773, 5.347, 5.661], [-2.515, 6.237, 5.666], [-1.257, 1.785, 5.668], [-6.296, 1.784, 5.669], [-7.556, 6.237, 5.662], [-5.036, 3.559, 6.907], [-3.775, 0.89, 6.905], [-7.551, 3.564, 6.929], [-2.515, 7.124, 6.931], [-6.295, 4.448, 6.924], [-1.258, 4.448, 6.925], [-3.777, 4.453, 6.919], [-5.035, 7.12, 6.923], [-1.26, 0.888, 6.924], [-0.002, 0.001, 6.927], [-6.297, 0.885, 6.937], [-2.518, 3.562, 6.94], [-3.776, 1.788, 8.167], [-5.035, 2.66, 8.17], [-3.774, 5.353, 8.185], [-1.258, 5.341, 8.187], [-5.04, 6.215, 8.185], [-2.518, 6.214, 8.189], [-0.001, 6.227, 8.187], [-6.296, 5.353, 8.187], [-7.553, 2.664, 8.204], [-1.261, 1.782, 8.202], [-2.515, 2.652, 8.203], [-6.297, 1.796, 8.2], [-3.782, 0.832, 9.297], [-5.03, 3.619, 9.296], [-5.023, 7.12, 9.407], [-3.788, 4.45, 9.407], [-1.229, 4.43, 9.418], [-0.031, 0.018, 9.418], [-1.27, 0.857, 9.446], [-7.543, 3.592, 9.445], [-2.531, 7.118, 9.45], [-6.282, 4.452, 9.449], [-2.553, 3.577, 9.495], [-6.26, 0.871, 9.493], [-2.828, 2.889, 10.95], [-5.987, 1.561, 10.948], [-2.34, 5.265, 11.143], [-0.631, 2.229, 11.19], [-6.47, 6.305, 11.142], [-3.698, 0.888, 11.352], [-5.117, 3.561, 11.35], [-1.344, 0.084, 13.11], [-7.472, 4.369, 13.108], [-4.406, 5.795, 13.225], [-2.732, 3.083, 13.132], [-6.088, 1.371, 13.13], [-3.656, 0.844, 14.506], [-5.161, 3.616, 14.487], [-2.134, 5.136, 14.561], [-6.68, 6.439, 14.559], [-0.631, 2.226, 14.551], [-5.914, 1.518, 16.179], [-4.392, 5.794, 16.285], [-2.886, 2.939, 16.183], [-1.385, 0.101, 16.281], [-7.456, 4.358, 16.258], [-6.669, 6.504, 17.784], [-5.154, 3.655, 17.738], [-3.651, 0.806, 17.788], [-2.141, 5.075, 17.807], [-0.634, 2.23, 17.789], [-5.93, 1.518, 19.288], [-4.432, 5.805, 19.389], [-2.908, 2.943, 19.293], [-1.396, 0.083, 19.376], [-7.374, 4.372, 19.315]]}}], "notes_on_the_results": {"notes": ["the search could add or remove atoms at the chemical potentials given, as if from a reservoir, and the interface energy includes what that gained; had the two crystals been their only source, with pure elements left over, the same cells would give 3.59 J/m², or less if those elements reacted in turn"]}, "run_times": ["structure search with the learned potential PET-MAD, 2 runs (96 to 228 atoms): 750 to 848 s each on 16 vCPUs (Intel Xeon).", "r²SCAN relaxation in our DFT code (228 atoms): 1,166 s on 16 vCPUs (Intel Xeon).", "r²SCAN single point in our DFT code (228 atoms): 1,420 s on 16 vCPUs (Intel Xeon)."]}